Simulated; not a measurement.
{"formula": "C12H8Cl2CoN4S2", "space_group": "P-1", "property": "band gap", "method": {"name": "HSE06, without phonons or spin–orbit coupling", "program": "dft", "known_error": "In our tests on 44 magnetic insulators of 3d metals, HSE06 missed the measured gap, mostly an edge of absorption, by 0.7 eV on average, and was usually too wide."}, "notes": ["The least direct gap is taken within one spin.", "Excitations within a partly filled d shell can absorb light far below this gap.", "Coordinates of k are in the reciprocal axes of the conventional cell.", "The remaining notes are on the crystal's structure and ground state.", "r²SCAN+rVV10 can choose the wrong magnetic order, or give one to a crystal that really has none."], "caution": "The crystal's structure or ground state is in some doubt; see the notes after the results.", "values": {"band_gap_eV": 2.8, "gap_type": "indirect, but nearly direct", "valence_top_at": "zone-boundary point k = (0.5, 0.5, 0)", "conduction_bottom_at": "zone-boundary point k = (0, 0.5, 0)", "least_direct_gap_eV": 2.82, "least_direct_gap_at": "zone-boundary point k = (0.5, 0.5, 0)"}, "structure": {"cell": {"a": 7.983, "b": 9.184, "c": 10.438, "alpha": 72.77, "beta": 83.65, "gamma": 81.29}, "sites": [["Co", "1a", 0, 0, 0], ["Co", "1e", 0.5, 0.5, 0], ["C", "2i", 0.0121, 0.8648, 0.7622], ["C", "2i", 0.0355, 0.1608, 0.3521], ["C", "2i", 0.1121, 0.6454, 0.0971], ["C", "2i", 0.1932, 0.0921, 0.3969], ["C", "2i", 0.2364, 0.979, 0.217], ["C", "2i", 0.2412, 0.4274, 0.6978], ["C", "2i", 0.2853, 0.5419, 0.5838], ["C", "2i", 0.2979, 1.0019, 0.3275], ["C", "2i", 0.3075, 0.4188, 0.8175], ["C", "2i", 0.3932, 0.6429, 0.5931], ["C", "2i", 0.396, 0.8436, 0.9294], ["C", "2i", 0.4532, 0.6261, 0.7164], ["N", "2i", 0.0542, 0.7746, 0.0808], ["N", "2i", 0.0845, 0.0444, 0.1719], ["N", "2i", 0.4118, 0.516, 0.8279], ["N", "2i", 0.4554, 0.7144, 0.9624], ["H", "2i", 0.0469, 0.7667, 0.5963], ["H", "2i", 0.1329, 0.8111, 0.8028], ["H", "2i", 0.1561, 0.3471, 0.6958], ["H", "2i", 0.2751, 0.3319, 0.9088], ["H", "2i", 0.3124, 0.9064, 0.1619], ["H", "2i", 0.4244, 0.952, 0.3566], ["H", "2i", 0.4319, 0.7322, 0.5061], ["H", "2i", 0.4616, 0.2981, 0.273], ["S", "2i", 0.1914, 0.4672, 0.1208], ["S", "2i", 0.309, 0.0219, 0.8857], ["Cl", "2i", 0.2074, 0.5612, 0.4313], ["Cl", "2i", 0.2581, 0.1163, 0.541]], "relaxed_in": "r²SCAN+rVV10", "starting_structure": "a measured one from the Crystallography Open Database"}, "ground_state": {"method": "r²SCAN+rVV10", "program": "dft", "energy_above_hull_meV_per_atom": 341, "band_gap_eV": 0.97, "magnetic_order": "ferrimagnetic", "kind_of_order_is_decided_in_this_method": false}, "notes_on_the_results": {"notes": ["Both edges belong to the minority spin.", "The remaining notes are on the crystal's structure and ground state.", "Its volume ends 6% smaller than in the measured structure from which it began. The calculation leaves out thermal and zero-point expansion.", "An atom of Co has a shortest bond of 1.88 Å, against 2.05 in the starting structure. So it may have ended in a lower spin state than the real crystal's, and then the structure, moments and gap aren't the real one's.", "The magnetic order is undecided, since the lowest states are too close to rank with confidence."]}, "run_times": {"this_property": ["HSE06 single point with band energies (58 atoms, 12 k-points, bands at 7 k-points, spin-polarised): 1.8 min on 32 vCPUs (AMD EPYC)."]}}